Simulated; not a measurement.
{"formula": "Na2CuAuF8", "space_group": "P-1", "property": "refractive index and optical absorption", "method": {"name": "r²SCAN by independent particles, moved to HSE06's gap, without excitons, local fields, phonons or spin–orbit coupling", "program": "dft"}, "notes": ["If this gap lies between the filled and the empty d levels of Au and Cu, HSE06 may overstate it, since in pyrite it sets such levels over 1 eV farther apart than GW does (Zhang and Jiang, 2021, Front. Chem. 9, 747972). The onsets would then be too high, and the index too low.", "The onsets share the error of HSE06's gap. In our one test on a compound with trivalent Cu, Ag or Au, the mixed-valent AgO, HSE06's gap was a few tenths of an eV narrower than the measured one, though it often overstates other metals' gaps between d levels.", "The remaining notes are on the crystal's structure and ground state.", "r²SCAN puts Cu's and Ag's filled d levels too high, so such a compound's gap is typically 1 to 2 eV too narrow, and can close.", "With spin–orbit coupling a gap in r²SCAN is usually too narrow, so it needn't be nearer the real one than the gap without."], "caution": "Some of these results are doubtful; see the notes after them.", "values": {"refractive_index_at_long_wavelengths": 1.58, "electronic_permittivity": 2.51, "refractive_index_at_589_nm": 1.61, "refractive_index_at_589_nm_by_polarisation": {"at 47° from c": 1.41, "at 38° from a": 1.7, "at 45° from b": 1.72}, "birefringence_at_long_wavelengths": 0.272, "birefringence_at_589_nm": 0.304, "abbe_number": 26, "onset_of_direct_absorption_at_1_per_μm_eV": 3.58, "onset_above_band_gap_eV": 0.19, "onset_of_direct_absorption_at_10_per_μm_eV": 4.97, "direct_absorption_at_589_nm_per_μm": 0, "efficiency_of_an_ideal_solar_cell_0.5_μm_thick_by_direct_absorption_percent": 1.0}, "structure": {"cell": {"a": 4.635, "b": 4.932, "c": 7.355, "alpha": 82.26, "beta": 85.93, "gamma": 84.13}, "sites": [["Na", "2i", 0.4784, 0.5182, 0.2359], ["Cu", "1a", 0, 0, 0], ["Au", "1b", 0, 0, 0.5], ["F", "2i", 0.1267, 0.2402, 0.8216], ["F", "2i", 0.1742, 0.1759, 0.2737], ["F", "2i", 0.3145, 0.7733, 0.972], ["F", "2i", 0.3067, 0.7045, 0.5011]], "relaxed_in": "r²SCAN", "starting_structure": "a calculated one from the Alexandria database"}, "ground_state": {"method": "r²SCAN", "program": "dft", "energy_above_hull_meV_per_atom": 35, "magnetic_order": "none"}, "notes_on_the_results": {"notes": ["The shift to HSE06's gap, of 1.92 eV, is probably set by d or f levels. It would then be false for the other transitions, and this spectrum far from the real one.", "Every transition is moved up by 1.92 eV, which makes the least direct gap 3.48 eV, as in HSE06. The band gap in HSE06 is 3.39 eV, and without phonons nothing is absorbed between the two.", "The transition across r²SCAN's least direct gap, at Γ, is forbidden or nearly so: its Kane energy 2|p|²/m is under 0.01 eV. No transition at that point up to 3.0 eV higher has a mean Kane energy of 1 eV.", "Some polarisation reaches 1 per μm at 3.51 eV, and at 3.64 eV all of them do, a spread of 0.13 eV. The first polarisation lies at 16° from a and the last at 42° from b, 73° apart.", "Up to 10 eV, the mean ε₂, smoothed by 0.1 eV, has peaks of 0.34 at 3.8 eV, 1.4 at 5.2 eV, 5.3 at 6.7 eV and 3.0 at 8.4 eV.", "The shift exceeds the gap that it corrects, so the strength of the absorption near the edge is uncertain. If p, d or f levels of Au form a band edge, spin–orbit coupling mixes them, which can brighten a weak or forbidden transition, though not one that parity forbids, and can shrink the spread between polarisations.", "Spin–orbit coupling, which is left out, narrows the least direct gap by 0.30 eV, and may move the onsets by as much.", "In hindsight, the test on AgO probably shows no error of HSE06's."], "on_the_method": {"known_error": "In our test on pyrite, in which so large a shift was set by d levels, this method put the edge of absorption over 1 eV too high."}}, "run_times": {"this_property": ["HSE06 single point with band energies (12 atoms, 96 k-points, bands at 7 k-points): 36 s on 16 vCPUs (Intel Xeon).", "r²SCAN single point with independent-particle optics (12 atoms, 108 k-points, 93 bands, k·p interpolation between the k-points): 71 s on 4 vCPUs (Intel Xeon).", "r²SCAN single point with independent-particle optics (12 atoms, 108 k-points, 1 k-point for the optics, 18 empty bands): 30 s on 4 vCPUs (Intel Xeon).", "Together these used 16 vCPU-minutes."]}}